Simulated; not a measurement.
{"formula": "Sc2O3", "space_group": "R-3c", "property": "lattice thermal conductivity", "of": {"temperature_K": 300}, "method": {"name": "the phonons' Boltzmann equation with three-phonon, four-phonon and isotope scattering, and wave-like tunnelling between branches, on forces from r²SCAN", "program": "The DFT code, phono3py 4.13 and FourPhonon 1.3, with our own scripts for the force constants", "known_error": "In our test of r²SCAN near 300 K on 44 crystals that are bonded in three dimensions, it lay typically 13% above single crystals' measured values and 50% above polycrystals', and one in ten was off by a factor of 2."}, "notes": ["The conductivity is a mean over directions, for the perfect lattice as it is at 0 K, whether or not that survives to this temperature.", "The force constants were fitted to the forces in 96 randomly displaced supercells, with Born charges found by perturbation theory with r²SCAN.", "The strongest bonds set the cubic forces' share, which says little of a loosely held atom.", "The carriers' medians are weighted by the heat that each mode carries, and that of the free path needn't be the product of the other two. These medians follow whichever modes still carry the heat, so more scattering can raise them.", "Branches are counted from the lowest at each wavevector.", "The phonons' mesh has 1,089 wavevectors, and a listed mode's share of the heat is that of all its equivalent wavevectors together. The modes nearest Γ also stand for the longer waves that the mesh misses, so their shares, and those of the lowest frequencies, depend on the mesh.", "Tunnelling between branches is in the conductivity, and is left out of the shares of the heat and of the medians.", "Wavevectors q are in the reciprocal axes of the conventional cell.", "The remaining notes are on the crystal's structure and ground state.", "The gap in r²SCAN is typically 20 to 30% too narrow, by our tests."], "caution": "The crystal's structure or ground state is in some doubt; see the notes after the results.", "values": {"conductivity_W_per_m_K": 16, "conductivity_by_axis_W_per_m_K": {"a": 16, "b": 16, "c": 16}, "isotopically_pure_conductivity_W_per_m_K": 16, "conductivity_in_100_nm_grains_W_per_m_K": 9.3, "conductivity_by_axis_within_one_100_nm_grain_W_per_m_K": {"a": 9.5, "b": 9.5, "c": 8.9}, "frequency_below_which_heat_is_carried_in_100_nm_grains_cm-1": {"50%": 136, "90%": 321}, "percent_of_heat_by_the_lowest_three_branches_in_100_nm_grains": 65, "lattice_thermal_diffusivity_mm2_per_s": 5.7, "isochoric_heat_capacity_MJ_per_m3_K": 2.71, "heat_carriers": {"median_free_path_nm": 51, "median_speed_km_per_s": 4.5, "median_lifetime_ps": 10, "percent_of_heat_capacity_that_carries_half_the_heat": 0.89}, "frequency_below_which_heat_is_carried_cm-1": {"50%": 94, "90%": 265}, "percent_of_heat_by_frequency_cm-1": {"0 to 50": 17, "50 to 100": 34, "100 to 150": 20, "150 to 200": 11, "200 to 250": 6, "250 to 300": 5, "300 to 350": 4, "over 350": 4}, "percent_of_heat_by_branch": {"1": 23, "2": 31, "3": 24, "4": 3, "5": 3, "6": 3, "7 to 30": 13}, "modes_that_carry_the_most_heat": [{"branch": 3, "at": "q = (1/11, 0, 0)", "equivalent_wavevectors": 6, "frequency_cm-1": 60, "speed_km_per_s": 9.1, "lifetime_ps": 39, "percent_of_heat": 6.8}, {"branch": 1, "at": "q = (1/11, 0, 0)", "equivalent_wavevectors": 6, "frequency_cm-1": 31, "speed_km_per_s": 4.7, "lifetime_ps": 97, "percent_of_heat": 4.4}, {"branch": 2, "at": "q = (1/11, 0, 1/3)", "equivalent_wavevectors": 6, "frequency_cm-1": 48, "speed_km_per_s": 4.7, "lifetime_ps": 83, "percent_of_heat": 4.0}, {"branch": 1, "at": "q = (0, 1/11, 1/3)", "equivalent_wavevectors": 6, "frequency_cm-1": 48, "speed_km_per_s": 4.6, "lifetime_ps": 66, "percent_of_heat": 3.0}, {"branch": 3, "at": "q = (0, 0, 1/3)", "equivalent_wavevectors": 2, "frequency_cm-1": 64, "speed_km_per_s": 8.0, "lifetime_ps": 48, "percent_of_heat": 2.9}, {"branch": 2, "at": "q = (1/11, 0, 0)", "equivalent_wavevectors": 6, "frequency_cm-1": 31, "speed_km_per_s": 4.8, "lifetime_ps": 56, "percent_of_heat": 2.6}, {"branch": 3, "at": "q = (1/11, 0, 1/3)", "equivalent_wavevectors": 6, "frequency_cm-1": 89, "speed_km_per_s": 8.5, "lifetime_ps": 14, "percent_of_heat": 2.1}, {"branch": 2, "at": "q = (0, 1/11, 1/3)", "equivalent_wavevectors": 6, "frequency_cm-1": 52, "speed_km_per_s": 5.0, "lifetime_ps": 39, "percent_of_heat": 2.1}], "heat_capacity_weighted_anharmonic_linewidth_percent_of_frequency": 1.4, "cubic_forces_at_classical_thermal_displacements_percent_of_harmonic": 14, "four_phonon_percent_of_heat_carrying_phonons_scattering": 4, "tunnelling_percent_of_conductivity": 3}, "measured": ["Measured on Sc2O3 (Ia-3): thermal conductivity 16.5 W/(m K) (295 K).", "Measured on Sc2O3 (Ia-3): thermal conductivity 16.5 W/(m K) (single crystal).", "Measured on Sc2O3 (cubic, Ia-3): thermal conductivity 18 W/(m K).", "Measured on Sc2O3 (Ia-3): thermal conductivity 17 W/(m K) (polycrystal, 300 K).", "Measured on Sc2O3 (Ia-3): thermal conductivity 18 W/(m K) (295 K).", "Measured on Sc2O3 (bixbyite, Ia-3): thermal conductivity 17 W/(m K) (298 K)."], "structure": {"cell": {"a": 5.333, "c": 14.222}, "sites": [["Sc", "12c", 0, 0, 0.1441], ["O", "18e", 0.2992, 0, 0.25]], "relaxed_in": "r²SCAN", "starting_structure": "a calculated one from the Materials Project"}, "ground_state": {"method": "r²SCAN", "program": "dft", "energy_above_hull_meV_per_atom": 37, "magnetic_order": "none"}, "notes_on_the_results": {"notes": ["The conductivity would be 4% higher without four-phonon scattering, and unchanged in the relaxation-time approximation.", "Our own correction for the longest sound waves, which phono3py's mesh samples poorly, gives 13% of the conductivity.", "The grains' walls are taken to scatter every phonon. The conductivity in grains includes 0.49 W/(m K) of tunnelling, which was calculated again with the walls' scattering added to the modes' widths. The values by axis within one grain include tunnelling.", "Tunnelling isn't calculated again for the mean values without four-phonon scattering and with one isotope of each element, but is held at 0.48 W/(m K).", "By the fitted force constants, the lowest optical mode at Γ is 209 cm⁻¹, moving the atoms mostly along c, with 99% of its kinetic energy on Sc; and the lowest mode of the waves that double the cell, at q = (0, 1/2, 1), is 135 cm⁻¹, with 76% of its kinetic energy on Sc and 24% on O. A mode can be low because its atoms are heavy, so these shares needn't show which atom is held most loosely.", "A separate calculation of its harmonic spectrum, by frozen waves, found no imaginary mode at its own wavevectors.", "The remaining notes are on the crystal's structure and ground state.", "The crystal lies 37 meV per atom above another structure of this formula, a measured one (COD 4501808) in space group Ia-3."]}, "run_times": {"this_property": ["Drawing of randomly displaced supercells: 1 s on 4 vCPUs (AMD EPYC).", "r²SCAN single point, 98 runs: from 8 s (30 atoms, 9 k-points) to 41 s (50 atoms, 2×2×2 k-mesh) on 4 vCPUs, summing to 29 min.", "r²SCAN single point, 2 runs (50 atoms, 12 k-points): 10 to 11 s each on 16 vCPUs (AMD EPYC).", "r²SCAN DFPT permittivity and Born charges with their ground state (10 atoms, 108 k-points, further k-points of its own for the field's response): 6 s on 4 vCPUs (AMD EPYC 9R45).", "phono3py and FourPhonon, phonon Boltzmann transport with three-phonon scattering and randomly sampled four-phonon processes, after a fit of force constants to given forces (10 atoms, 1,089 three-phonon q-points): 3.7 min on 16 vCPUs (AMD EPYC).", "Together these used 3.0 vCPU-hours."]}}